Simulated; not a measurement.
{"formula": "PaSn4S7", "space_group": "Cm", "property": "relaxed structure and formation energy", "method": {"name": "r²SCAN+rVV10", "program": "dft", "known_error": "On compounds of Pa to Cm in our tests, with or without rVV10, it missed over 50 measured formation enthalpies by 0.07 to 0.08 eV per atom and 147 volumes by 2.2% on average. Its competing phases and elements may have used any of our builds. Put on one zero, their energies agreed within 0.13 meV per atom in nine of ten, but about one magnetic run in fifty ended in another state."}, "notes": ["The values with spin–orbit coupling rest on a further run, with no atom moved. All the others leave it out. With Pa to Cm we haven't tested the coupling's effect on the formation energy against measurement, and it can differ much between functionals and between programs.", "The hull is built from a list of measured and predicted phases of these elements, in the same method. Most of those were relaxed by a learned potential and then loosely by DFT, which in a few left the potential's cell as it was.", "In our tests the cohesive energies of Th to Cm missed by up to 1 eV per atom.", "The states at the Fermi level are averaged over about 0.1 eV.", "A label such as Sn1 counts that element's sites, in the structure's order.", "Our list of phases has no other structure of this formula, so none was compared.", "Few compounds of Pa have been made, so a missing competing phase is likelier than usual.", "Protactinium has no stable isotope, so this crystal is radioactive."], "values": {"formation_energy_eV_per_atom": -0.821, "energy_above_hull_meV_per_atom": 67, "cohesive_energy_eV_per_atom": 4.34, "band_gap_eV": 0.0, "states_at_fermi_level_per_eV_per_atom": 0.4, "unenhanced_sommerfeld_coefficient_mJ_per_K2_per_mol_of_atoms": 0.94, "density_g_per_cm3": 5.0, "volume_Å3_per_atom": 25.75, "magnetic_order": "none", "formation_energy_with_spin_orbit_eV_per_atom": -0.82, "band_gap_with_spin_orbit_eV": 0.0, "states_at_fermi_level_with_spin_orbit_per_eV_per_atom": 0.41, "dimensions_of_bonding": 3, "is_polar": true, "nearest_neighbours_Å": {"Sn–S": 2.56, "Pa–S": 2.62}, "neighbours": {"Pa": "6 S at 2.62 to 2.68 Å [PaS₆ octahedron, angles 82 to 99°]", "Sn1": "6 S at 2.56 to 2.75 Å [SnS₆ octahedron, angles 85 to 97°]", "Sn2": "6 S at 2.67 to 3.24 Å", "Sn3": "5 S (1 at 2.66, 2 at 2.72 and 2 at 3.18 Å) [2 more S at 3.75 Å]", "Sn4": "5 S (1 at 2.61, 2 at 2.79 and 2 at 3.00 Å)", "S1": "4 Sn (1 at 2.56, 2 at 2.72 and 1 at 2.93 Å)", "S2": "1 Pa at 2.62 Å and 3 Sn (1 at 2.72 and 2 at 2.79 Å)", "S3": "2 Pa at 2.67 Å and 1 Sn at 2.77 Å", "S4": "5 Sn (1 at 2.66, 2 at 2.75 and 2 at 3.00 Å)", "S5": "2 Pa at 2.63 Å (99° apart) and 2 Sn at 3.24 Å", "S6": "5 Sn (1 at 2.61, 2 at 2.69 and 2 at 3.18 Å)", "S7": "2 Sn at 2.67 Å and 1 Pa at 2.68 Å"}, "shortest_distances_of_other_pairs_Å": {"Sn–Sn": 3.89, "Pa–Sn": 3.94}, "lowest_mixture_of_other_formulas": [{"formula": "SnS", "space_group": "Pnma", "share_of_atoms": 0.5, "formation_energy_eV_per_atom": -0.522, "structure_is_from": "the Materials Project"}, {"formula": "Pa2S5", "space_group": "C2/c", "share_of_atoms": 0.292, "formation_energy_eV_per_atom": -1.776, "structure_is_from": "Alexandria"}, {"formula": "Sn2S3", "space_group": "Pnma", "share_of_atoms": 0.208, "formation_energy_eV_per_atom": -0.523, "structure_is_from": "the Materials Project"}], "energy_above_that_mixture_meV_per_atom": 67}, "structure": {"cell": {"a": 12.702, "b": 4.013, "c": 12.608, "beta": 105.88}, "sites": [["Pa", "2a", 0, 0, 0], ["Sn", "2a", 0.107, 0, 0.4117], ["Sn", "2a", 0.2419, 0, 0.8304], ["Sn", "2a", 0.4396, 0, 0.574], ["Sn", "2a", 0.7861, 0, 0.2507], ["S", "2a", 0.0894, 0, 0.6093], ["S", "2a", 0.1274, 0, 0.2025], ["S", "2a", 0.3793, 0, 0.0431], ["S", "2a", 0.453, 0, 0.3672], ["S", "2a", 0.6141, 0, 0.9544], ["S", "2a", 0.7532, 0, 0.4461], ["S", "2a", 0.8667, 0, 0.7946]], "relaxed_in": "r²SCAN+rVV10", "before_relaxation": {"source": "a calculated one from the Alexandria database", "space_group": "Cm", "cell": {"a": 13.153, "b": 4.031, "c": 12.881, "beta": 107.14}, "sites": [["Pa", "2a", 0, 0, 0], ["Sn", "2a", 0.1026, 0, 0.413], ["Sn", "2a", 0.2443, 0, 0.8354], ["Sn", "2a", 0.4387, 0, 0.5706], ["Sn", "2a", 0.7799, 0, 0.2559], ["S", "2a", 0.0853, 0, 0.6089], ["S", "2a", 0.1231, 0, 0.2015], ["S", "2a", 0.384, 0, 0.043], ["S", "2a", 0.4475, 0, 0.3663], ["S", "2a", 0.608, 0, 0.9525], ["S", "2a", 0.7477, 0, 0.448], ["S", "2a", 0.8649, 0, 0.7988]]}}, "notes_on_the_results": {"notes": ["DFT reaches this structure both by itself and after a learned potential has taken the relaxation's first steps. No distortion of lower symmetry was looked for, except any that an order of spins or orbitals brings, so the crystal may be unstable against one.", "Through its 6 S, Pa shares edges with 2 Pa and 3 Sn, and corners with 5 Sn. Through its 5 to 6 S, each Sn shares edges with 0 to 3 Pa and 2 to 8 Sn, and corners with 0 to 2 Pa and 2 to 5 Sn (Sn–S–Sn 114 to 163°).", "The formation energy is relative to tetragonal Pa, grey Sn and orthorhombic S₈.", "No lower state came from starting with parallel or opposed spins. The first, coarse run had moments, which died in the relaxation.", "Its Fermi level lies about 0.3 eV above a gap of about 0.5 eV, with 1 electron between them for every 12 atoms."]}, "run_times": {"relaxation_and_ground_state": ["The learned potential PET-MAD, first guess at the structure, which DFT may not use (12 atoms): 19 s on 4 vCPUs (Intel Xeon).", "r²SCAN+rVV10 single point, 2 runs (12 atoms, 36 k-points, spin-polarised): 45 to 52 s each on 4 vCPUs (Intel Xeon).", "r²SCAN+rVV10 single point, 8 runs (light settings): from 6 s (12 atoms, 120 k-points) to 40 s (24 atoms, 60 k-points, spin-polarised) on 16 vCPUs, summing to 3.1 min.", "r²SCAN+rVV10 relaxation, 4 runs (12 atoms): from 16 s (54 k-points, 8 steps) to 2.5 min (120 k-points, spin-polarised, 16 steps) on 16 vCPUs (Intel Xeon), summing to 5.2 min.", "r²SCAN+rVV10 single point with band energies (12 atoms, 150 k-points, bands at 229 k-points): 46 s on 16 vCPUs (Intel Xeon).", "r²SCAN+rVV10 single point with density of states (12 atoms, 80 k-points, 640-point k-mesh for the density of states): 35 s on 16 vCPUs (Intel Xeon).", "r²SCAN+rVV10+SOC single point with density of states (12 atoms, 80 k-points, 640-point k-mesh for the density of states): 95 s on 16 vCPUs (AMD EPYC).", "Together these used 3.1 vCPU-hours."]}}